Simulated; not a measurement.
{"material": "amorphous Si₇₈B₂₂ oxynitride with 45% N", "nominal_atomic_percent": {"B": 8.65, "N": 27.3, "O": 33.37, "Si": 30.67}, "how_its_cells_were_made": "The learned potential PET-MAD-S 1.6 cooled 6 melts of about 100 atoms (starting temperature 4000 to 4400 K) at 110 to 120 K/ps, with its pressure corrected to DFT's, to 45% of their starting temperature, and then to 300 K in a few ps. VASP, in r²SCAN+rVV10 without spin, then relaxed each glass's atoms and volume at 0 K. Springs kept the hot anions from pairing. So fast a quench leaves more disorder than a real glass has, and the composition may really crystallise or unmix.", "caution": "Some of these results are doubtful; see the notes after them.", "cell": "Number 3 of 6. One cell's values scatter about the glass's.", "atoms_in_the_cell": {"B": 9, "N": 27, "O": 33, "Si": 30}, "structure": {"method": "A learned potential's quench, last relaxed in r²SCAN+rVV10 by our DFT code.", "cubic_cell_side_angstrom": 10.743, "positions_angstrom": {"B": [[6.63, 8.28, 4.76], [5.14, 7.26, 6.31], [8.12, 5.89, 2.14], [6.07, 9.55, 6.52], [8.34, 2.68, 6.0], [9.71, 8.18, 9.01], [0.25, 9.42, 7.39], [3.54, 2.72, 10.53], [3.89, 2.68, 7.83]], "N": [[9.42, 5.32, 8.99], [3.67, 3.17, 9.12], [0.18, 4.92, 0.18], [0.15, 8.64, 8.41], [6.8, 9.64, 5.15], [2.39, 3.48, 0.23], [5.51, 1.5, 4.91], [8.61, 9.06, 2.11], [4.57, 9.93, 6.24], [5.78, 4.64, 0.77], [0.36, 10.34, 6.39], [5.2, 7.66, 4.89], [6.92, 4.27, 9.43], [3.09, 3.39, 6.72], [6.01, 8.09, 7.13], [2.7, 0.96, 5.65], [4.16, 6.25, 6.86], [9.65, 7.85, 10.49], [3.31, 9.87, 0.34], [4.77, 1.62, 7.53], [8.87, 0.28, 0.68], [8.33, 5.38, 0.82], [2.38, 9.09, 4.76], [8.38, 3.18, 7.39], [0.05, 2.45, 1.77], [9.44, 2.66, 9.96], [5.01, 10.42, 9.43]], "O": [[4.32, 1.75, 0.42], [8.99, 1.52, 5.66], [6.74, 10.48, 7.38], [7.24, 0.57, 3.07], [3.2, 4.75, 4.64], [1.67, 4.67, 2.47], [1.63, 2.69, 4.06], [10.51, 8.32, 3.98], [0.55, 0.39, 4.0], [9.23, 6.52, 2.67], [0.89, 3.47, 8.7], [7.65, 3.27, 4.98], [7.89, 2.71, 1.22], [4.13, 5.83, 2.52], [8.53, 8.16, 8.28], [6.92, 5.84, 2.8], [5.58, 3.67, 3.27], [1.81, 8.67, 2.23], [6.11, 10.43, 1.05], [5.46, 4.15, 5.83], [7.1, 1.44, 9.19], [0.47, 9.94, 0.59], [2.18, 5.62, 8.69], [1.87, 6.7, 3.86], [7.78, 7.63, 4.39], [0.55, 2.28, 6.41], [4.38, 5.93, 9.65], [4.76, 10.03, 3.54], [7.4, 5.91, 7.33], [2.1, 0.7, 2.08], [6.63, 6.94, 9.64], [3.27, 8.11, 8.74], [9.55, 0.84, 8.07]], "Si": [[1.9, 10.0, 1.34], [4.15, 9.09, 4.79], [8.55, 1.97, 8.67], [9.58, 6.08, 10.62], [1.04, 3.89, 1.23], [3.96, 4.71, 6.04], [2.75, 5.49, 3.3], [5.56, 5.03, 2.39], [10.38, 4.03, 9.53], [6.06, 3.12, 4.72], [6.13, 0.09, 4.15], [9.01, 7.96, 3.38], [4.76, 0.2, 0.33], [8.02, 4.69, 8.18], [1.03, 1.6, 2.98], [5.93, 0.66, 8.36], [9.34, 1.96, 0.8], [7.62, 10.48, 1.75], [7.36, 4.01, 0.37], [5.88, 5.52, 10.04], [1.58, 10.53, 5.18], [1.37, 8.18, 3.71], [10.22, 1.07, 6.61], [9.67, 9.36, 0.72], [7.15, 7.34, 8.12], [3.51, 6.5, 8.42], [4.36, 0.85, 6.05], [2.25, 4.11, 9.33], [3.78, 9.34, 9.56], [1.99, 2.5, 5.68]]}}, "density": {"method": "The volume that VASP's r²SCAN+rVV10 gave after the learned potential's quench.", "known_error": "It was 4% from the measured density (root mean square) in 45 oxide glasses and dense films.", "g_per_cm3": 2.47}, "thermal_conductivity": {"method": "Calculated by the harmonic theory of Allen and Feldman, in r²SCAN+rVV10 without spin, by our plane-wave PAW DFT code. That relaxed the cell's atoms again at its volume, to 0.003 eV/Å, and found its force constants by perturbation theory, at 500 eV and Γ. They were interpolated to 4×4×4 wavevectors, with the long-ranged forces of the Born charges. A mode's diffusivity sums its couplings to the others by the heat flux, and we gave that sum's delta function a Gaussian's standard deviation of 1.9 meV, which is four spacings of the lower half of the modes. The modes have Bose–Einstein statistics, and the structure is frozen at every temperature. Anharmonicity, the long free paths of sound waves, any electrons' heat and a film's interfaces are left out.", "known_error": "It usually reads low, and it failed its check on films. For about 55 bulk oxide glasses at room temperature, it gave a median 0.8 of the measured value, and 0.65 to 1.1 for eight in ten. About a quarter of those were measured as diffusivities, which we multiplied by our own heat capacities. For 19 oxide and nitride films the median was 0.8 too, but that range was 0.5 to 1.6, and it predicted the changes between one laboratory's films no better than assuming none. In–Zn and In–Ga–Zn oxides read 0.45 to 0.75, and no oxide of Hf or Zr could be checked. Other temperatures are nearly unchecked, and the cold values can be much lower still, as Si₃N₄'s was at 100 K.", "at_300_k_w_per_m_k": 0.944, "along_x_y_and_z_at_300_k_w_per_m_k": [0.991, 0.946, 0.896], "by_temperature_w_per_m_k": {"100 K": 0.382, "150 K": 0.583, "200 K": 0.736, "250 K": 0.853, "300 K": 0.944, "400 K": 1.07, "500 K": 1.15, "600 K": 1.2}}, "dielectric_response": {"method": "Perturbation theory in r²SCAN+rVV10 by our DFT code, on a shifted 2×2×2 mesh, with the ions' part from the harmonic modes at Γ. One soft mode can dominate that part in a cell.", "known_error": "These weren't themselves checked against measurements. In 356 oxide cells both constants were a median 2% above those of a method in VASP, whose static constant erred by about 25% against measured oxides. That one was 1.6 to 1.8 times too high for five of nine films with much La or Zr, and only 0.4 to 0.6 of the four highest measured constants, those of Nb₂O₅, SrTa₂O₆, LaLuO₃ and a bismuth borate.", "electronic_dielectric_constant": 2.86, "static_dielectric_constant": 5.26, "mean_born_charges_e": {"B": 2.05, "N": -2.07, "O": -1.78, "Si": 3.2}}, "notes_on_the_results": {"caution": ["In this cell, as last relaxed in r²SCAN+rVV10 by our DFT code, boron has only two neighbours within 2 Å at 1 of 9 sites. The learned potential's fast quench often leaves such atoms, which a real glass needn't have. In r²SCAN+rVV10, cells with them typically have a harmonic mode at 1,800 to 2,100 cm⁻¹, which cells without them lack."]}, "run_times": ["r²SCAN+rVV10 relaxation, perturbation theory with a field and Allen–Feldman sums in our DFT code (99 atoms): 367 s on 16 vCPUs (AMD EPYC)."]}